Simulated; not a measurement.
{"formula": "PtSnSe", "space_group": "Pca2_1", "property": "point defect", "of": {"defect": "Se vacancy"}, "method": {"name": "DD-RSH-CAM supercell at one k-point, with the atoms held where r²SCAN left them after a search in PBEsol, and corrected for its size", "program": "VASP 6.6.1, with our DFT code for the band gap and the permittivities, our DFT code for the step to the valence-band top, and pydefect 0.10.1 for the correction", "known_error": "Seven anion vacancies' levels were 0.2 eV from measured ones on average. Any check of this hybrid's levels against measurement, here or in the notes, used r²SCAN's step from the supercell's highest filled level to the valence-band top. None was repeated with the hybrid's own step, which is used here. That step is calculated in our DFT code, and is taken to be the same in VASP."}, "notes": ["Charges from +2 to −2 were calculated, in a supercell of 48 atoms whose images lie 10.9 Å apart. There, at one mean-value k-point, away from Γ, VASP relaxed 14 defect structures with PBEsol, and then, with r²SCAN, the best at each charge that the defect held. A relaxation stops, often at its first step in the second functional, once it is predicted to gain under 4 meV more in the first or 8 meV in the second, and that gain is counted. One that runs out of steps may have up to 50 meV left. The size correction (after Kumagai and Oba) uses a static permittivity of 25 to 29 by axis."], "caution": "Some of these results are doubtful; see the notes after them.", "values": {"host_band_gap_eV": 0.46, "stable_charges": [2, 0], "further_charges_may_be_stable": true, "transition_levels": [{"charges": "+2/0", "above_valence_band_eV": 0.26, "below_conduction_band_eV": 0.2}]}, "structure": {"cell": {"a": 6.319, "b": 6.335, "c": 6.297}, "sites": [["Pt", "4a", 0.0009, 0.2457, 0], ["Sn", "4a", 0.1207, 0.6276, 0.1201], ["Se", "4a", 0.1223, 0.1286, 0.3783]], "relaxed_in": "r²SCAN", "starting_structure": "a calculated one from the Materials Cloud three-dimensional crystals database, as copied in the data set Massive Atomic Diversity"}, "ground_state": {"method": "r²SCAN", "program": "our DFT code", "energy_above_hull_meV_per_atom": 0, "magnetic_order": "none"}, "notes_on_the_results": {"notes": ["VASP then ran DD-RSH-CAM on three of the defect's structures and on the perfect cell, with the atoms held. Those are the states that were stable in r²SCAN or might become so, and the hybrid hasn't tested any other charge. The valence-band top is the perfect cell's highest level, moved by DD-RSH-CAM's own step from its k-point to the true top, and the gap of 0.5 eV is DD-RSH-CAM's by our DFT code. These values leave out spin–orbit coupling, which hardly changes the ground state's gap. The step from the perfect cell's highest filled level to the valence-band top is 0.43 eV, by two DD-RSH-CAM runs in our DFT code on r²SCAN's structures: the perfect supercell at its one k-point, and the crystal's own cell on a k-mesh. Having only one k-point shifts that level, usually downwards through the exact exchange, and counting the step from it cancels that error. DD-RSH-CAM's share of exact exchange falls from 100% at short range to 5% at long range, which is the inverse of the crystal's electronic permittivity, and is half way between at 0.4 Å. Where a band edge is made of d levels whose shell isn't full, DD-RSH-CAM's gap can be far too wide: by 1 to 3 eV in the monoxides from MnO to NiO (Liu et al., 2020, J. Phys.: Condens. Matter 32, 015502). In our tests it is 0.7 eV too wide in TiO₂, whose shell is empty, and in LiCoO₂, whose cobalt has no moment, it is 6.5 eV where HSE06 gives 4.2.", "As the Fermi level rises through the gap, the defect's charge goes from +2 to 0. (+2/0) lies 0.26 eV above the valence-band top and 0.20 eV below the conduction-band bottom. It takes more than one electron at once, but there the charge +1 lies 0.03 eV higher, so near that a negative U isn't shown. No negative state was found to be stable in the gap.", "Counting from the valence-band top, the study from r²SCAN's energies, in HSE06's gap of 0.6 eV, has (+2/0) at 0.42 eV. That puts (+2/0) 0.23 eV below HSE06's conduction-band bottom.", "At a charge of 0, its 3 nearest Pt (at first 2.61 Å away) move about 0.05 Å outwards, and its nearest Sn (at first 2.66 Å away) moves about 0.45 Å inwards. At a charge of +2, its 3 nearest Pt (at first 2.61 Å away) move about 0.1 Å outwards, and its nearest Sn (at first 2.66 Å away) moves about 0.2 Å outwards.", "That near the valence-band top, and at so high a charge, (+2/0) may not lie in the gap at all, given the error of the correction for the cell's size.", "The remaining notes are on the crystal's structure and ground state.", "In r²SCAN, a gap as narrow as this crystal's is often half the real one, or less."]}, "run_times": {"this_property": ["Our DFT code, r²SCAN DFPT permittivity and Born charges with their ground state (12 atoms, 150 k-points, 576-point k-mesh for the density and further k-points of its own for the field's response): 4.1 min on 16 vCPUs (AMD EPYC).", "Our DFT code, RPA@r²SCAN dielectric matrix at one q-point with its ground state (12 atoms, 2 k-points, 1,052 empty bands, 150 eV screening cutoff): 22 s on 16 vCPUs (AMD EPYC).", "Our DFT code, DD-RSH-CAM single point, 2 runs (12 atoms, 54 k-points): 90 s to 1.7 min each on 16 vCPUs (AMD EPYC).", "Our DFT code, DD-RSH-CAM's screened stand-in single point with band energies, 2 runs (12 atoms, 54 k-points): 2.2 min (bands at 1 k-point) and 3.1 min (bands at 6 k-points) on 16 vCPUs (AMD EPYC).", "Our DFT code, r²SCAN single point (12 atoms, 36 k-points): 12 s on 4 vCPUs (AMD EPYC).", "Our DFT code, HSE06 single point with band energies, 2 runs (12 atoms, 54 k-points): 1.8 min (bands at 1 k-point) and 2.9 min (bands at 6 k-points) on 16 vCPUs (AMD EPYC).", "Our DFT code, HSE06 single point (12 atoms, 54 k-points): 75 s on 16 vCPUs (AMD EPYC).", "Our DFT code, r²SCAN single point with band energies (12 atoms, 5×5×5 k-mesh, bands at 4 k-points): 19 s on 4 vCPUs (AMD EPYC).", "Our DFT code, r²SCAN DFPT Γ-point phonons, permittivity and Born charges with their ground state (12 atoms, 150 k-points, 576-point k-mesh for the density and further k-points of its own for the field's response): 5.6 min on 16 vCPUs (AMD EPYC).", "pydefect, finite-size charge corrections, 15 runs: 2 to 3 s each on 4 vCPUs, summing to 32 s.", "Our DFT code, DD-RSH-CAM single point of the perfect supercell for the step to the valence-band top (48 atoms, 1 k-point): 43 s on 16 vCPUs (Intel Xeon).", "Our DFT code, DD-RSH-CAM single point with band edges for the step to the valence-band top (12 atoms, 64 k-points): 98 s on 16 vCPUs (Intel Xeon).", "Its runs, timed or not, include those on the perfect crystal, and the semilocal search for the defect's structures."]}}